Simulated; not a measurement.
{"series": "Al(CH3CH(CH2)CH3)3Cl* + Ti(CH3)Cl2* → Al(CH3CH(CH2)CH3)2Cl* + Ti(CH3CH(CH2)CH3)(CH3)Cl2* (CH3CH(CH2)CH3 is isobutyl, C4H9), on the clean faces of conductors", "what_changes": "the face", "about": "These values are gathered from the members' own records, and the series may have further members that aren't given here. A pair of members is compared in the methods that have both. The methods disagree on it if two put it in opposite orders, each by more than any stated margin, and it's otherwise too close to tell if one is within that margin. Signs are counted likewise. A percentage is null where the mean size is within the margin. Agreement between methods doesn't show that they're right.", "quantities": [{"quantity": "the reaction's energy, in eV", "methods_and_checks": ["Plane-wave PAW DFT. rev-vdW-DF2 made the structures and vibrations, from starts that learned potentials proposed, and r²SCAN+rVV10, optB88-vdW and RPBE are single points on those structures. optB88-vdW is close kin to rev-vdW-DF2, so their agreement shows little, and RPBE has no dispersion, so it binds large fragments too weakly. A star marks what is adsorbed. Each fragment is alone in its cell on a clean face, where a film that grows is crowded and rough. Energies are electronic, with no zero-point energy unless they say so. Against 9 binding energies of H, O and small molecules on Ru, Rh and Ir, derived from measurements, the mean absolute error was 0.33 eV (29% of the mean size) in rev-vdW-DF2, 0.49 (43%) in r²SCAN+rVV10, 0.33 (29%) in optB88-vdW and 0.29 (25%) in RPBE. In rev-vdW-DF2, all of them were too strong. RPBE's error is mostly that of NH₃ and two alkanes, which it binds too weakly or not at all. In rev-vdW-DF2, 7 differences between them of over 0.2 eV (0.61 on average) were 25% off, and 100% had the right sign. So rev-vdW-DF2 missed our pass mark (0.2 eV and 25%, with differences under 50% off and 85% right in sign). Trends between faces are barely tested. No measured case had a halogen, a precursor or a large ligand, or was on Mo or a compound. In all 26 whole reactions that were checked against tabulated enthalpies (of metal halides, carbonyls and RuO₄), all four methods put the way from the gaseous precursor to the film too far uphill, by a mean 1.6 to 1.9 eV a molecule (47% to 57% of the mean size). Their spread doesn't show this error, and how it's shared among the steps is unknown."], "members": [{"member": "Al₃Ti(110)", "note": "Ti(CH3)Cl2* has a moment in r²SCAN+rVV10 that differs from rev-vdW-DF2's by over 2 μB, so that energy may include the slab's own magnetism.", "rev-vdW-DF2": -0.6, "r²SCAN+rVV10": -0.61, "optB88-vdW": -0.42, "RPBE": -0.12}, {"member": "γ-TiAl(110)", "note": "Ti(CH3)Cl2* has a moment, but r²SCAN+rVV10 would make the whole slab a magnet. So that method ran without spin, and its energy includes rev-vdW-DF2's change with spin, of -0.01 eV. Ti(CH3)Cl2* has a moment in RPBE that differs from rev-vdW-DF2's by over 2 μB, so that energy may include the slab's own magnetism.", "rev-vdW-DF2": -0.61, "r²SCAN+rVV10": -0.78, "optB88-vdW": -0.43, "RPBE": -0.19}], "agreement": {"margin": 0.05, "all methods but RPBE": {"on_each_member's_sign": {"agree": 2, "disagree": 0}, "on_each_pair's_order": {"agree": 0, "disagree": 0, "too_close_to_tell": 1}}, "all methods": {"on_each_member's_sign": {"agree": 2, "disagree": 0}, "on_each_pair's_order": {"agree": 0, "disagree": 0, "too_close_to_tell": 1}}, "r²SCAN+rVV10 against rev-vdW-DF2": {"on_each_member's_sign": {"agree": 2, "disagree": 0}, "on_each_pair's_order": {"agree": 0, "disagree": 0, "too_close_to_tell": 1}, "mean_difference": -0.09, "mean_absolute_difference_as_percent_of_the_mean_size": 14.9, "mean_absolute_difference_in_changes_between_members_as_percent_of_their_mean_size": null}, "optB88-vdW against rev-vdW-DF2": {"on_each_member's_sign": {"agree": 2, "disagree": 0}, "on_each_pair's_order": {"agree": 0, "disagree": 0, "too_close_to_tell": 1}, "mean_difference": 0.18, "mean_absolute_difference_as_percent_of_the_mean_size": 29.8, "mean_absolute_difference_in_changes_between_members_as_percent_of_their_mean_size": null}, "RPBE against rev-vdW-DF2": {"on_each_member's_sign": {"agree": 2, "disagree": 0}, "on_each_pair's_order": {"agree": 0, "disagree": 0, "too_close_to_tell": 1}, "mean_difference": 0.45, "mean_absolute_difference_as_percent_of_the_mean_size": 74.4, "mean_absolute_difference_in_changes_between_members_as_percent_of_their_mean_size": null}}}, {"quantity": "the barrier, as the rise from the reactants to the highest of them, the top and the products, in eV", "methods_and_checks": ["Plane-wave PAW DFT. rev-vdW-DF2 made the structures and vibrations, from starts that learned potentials proposed, and r²SCAN+rVV10, optB88-vdW and RPBE are single points on those structures. optB88-vdW is close kin to rev-vdW-DF2, so their agreement shows little, and RPBE has no dispersion, so it binds large fragments too weakly. A star marks what is adsorbed. Each fragment is alone in its cell on a clean face, where a film that grows is crowded and rough. Energies are electronic, with no zero-point energy unless they say so. Against 15 barriers of small molecules on Ru, Rh, Ir and NiAl, derived from measurements (three are those of functionals that match molecular beams, one of them RPBE), the mean absolute error was 0.41 eV (46% of the mean size) in rev-vdW-DF2, 0.50 (55%) in r²SCAN+rVV10, 0.35 (39%) in optB88-vdW and 0.16 (18%) in RPBE. On average rev-vdW-DF2 put the 7 from the gas 0.56 eV (77%) too low, the 5 splittings on the surface 0.29 eV (31%) too low and the 3 recombinations 0.28 eV (22%) too high. In rev-vdW-DF2, 29 differences between them of over 0.2 eV (0.87 on average) were 58% off, and 86% had the right sign. So rev-vdW-DF2 missed our pass mark (0.2 eV and 25%, with differences under 50% off and 85% right in sign). RPBE met it. Trends between faces are barely tested. No measured case had a halogen, a precursor or a large ligand, or was on Mo or a silicide. In all 26 whole reactions that were checked against tabulated enthalpies (of metal halides, carbonyls and RuO₄), all four methods put the way from the gaseous precursor to the film too far uphill, by a mean 1.6 to 1.9 eV a molecule (47% to 57% of the mean size). Their spread doesn't show this error, and how it's shared among the steps is unknown."], "members": [{"member": "Al₃Ti(110)", "note": "Ti(CH3)Cl2* has a moment in r²SCAN+rVV10 that differs from rev-vdW-DF2's by over 2 μB, so that energy may include the slab's own magnetism.", "rev-vdW-DF2": 0.94, "r²SCAN+rVV10": 1.06, "optB88-vdW": 0.94, "RPBE": 1.43}, {"member": "γ-TiAl(110)", "note": "Ti(CH3)Cl2* has a moment, but r²SCAN+rVV10 would make the whole slab a magnet. So that method ran without spin, and its energy includes rev-vdW-DF2's change with spin, of -0.01 eV. Ti(CH3)Cl2* has a moment in RPBE that differs from rev-vdW-DF2's by over 2 μB, so that energy may include the slab's own magnetism.", "rev-vdW-DF2": 0.86, "r²SCAN+rVV10": 0.83, "optB88-vdW": 0.88, "RPBE": 1.14}], "agreement": {"margin": 0.05, "all methods but RPBE": {"on_each_member's_sign": {"agree": 2, "disagree": 0}, "on_each_pair's_order": {"agree": 1, "disagree": 0}}, "all methods": {"on_each_member's_sign": {"agree": 2, "disagree": 0}, "on_each_pair's_order": {"agree": 1, "disagree": 0}}, "r²SCAN+rVV10 against rev-vdW-DF2": {"on_each_member's_sign": {"agree": 2, "disagree": 0}, "on_each_pair's_order": {"agree": 1, "disagree": 0}, "mean_difference": 0.045, "mean_absolute_difference_as_percent_of_the_mean_size": 8.3, "mean_absolute_difference_in_changes_between_members_as_percent_of_their_mean_size": 187.5}, "optB88-vdW against rev-vdW-DF2": {"on_each_member's_sign": {"agree": 2, "disagree": 0}, "on_each_pair's_order": {"agree": 1, "disagree": 0}, "mean_difference": 0.01, "mean_absolute_difference_as_percent_of_the_mean_size": 1.1, "mean_absolute_difference_in_changes_between_members_as_percent_of_their_mean_size": 25.0}, "RPBE against rev-vdW-DF2": {"on_each_member's_sign": {"agree": 2, "disagree": 0}, "on_each_pair's_order": {"agree": 1, "disagree": 0}, "mean_difference": 0.385, "mean_absolute_difference_as_percent_of_the_mean_size": 42.8, "mean_absolute_difference_in_changes_between_members_as_percent_of_their_mean_size": 262.5}}}]}